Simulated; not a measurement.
{"formula": "V7Si", "space_group": "I4/mmm", "property": "Bader charges", "method": {"name": "r²SCAN, with Bader's analysis of the density", "program": "our DFT code", "known_error": "In our tests on over 100 crystals, our DFT code's and VASP's mean charges of an element differed by 0.01 e in the median, and by about 0.3 e at most, in perchlorates, where our DFT code's match a calculation with all the electrons."}, "notes": ["Sites are numbered by element in the order of the structure's list, and are given only where an element's atoms differ by 0.05 e or more.", "A Bader charge is not an oxidation state: in a salt it's usually smaller, and in an alloy it also counts how the atoms share the space.", "Our own script averages the atoms' charges, and gives any maximum of the density on a bond between two like atoms of a non-metal or metalloid to those atoms.", "Electrons between the atoms, as in an electride, count as an atom's unless the density has a maximum there."], "caution": "The crystal's structure or ground state is in some doubt; see the notes after the results.", "structure": {"cell": {"a": 4.212, "c": 11.91}, "sites": [["V", "2a", 0, 0, 0], ["V", "4e", 0, 0, 0.2507], ["V", "8g", 0, 0.5, 0.128], ["Si", "2b", 0, 0, 0.5]], "relaxed_in": "r²SCAN", "starting_structure": "a calculated one from the Alexandria database"}, "values": {"mean_charges_e": {"V": 0.2, "Si": -1.41}, "charges_of_unlike_sites_e": {"V1": 0.21, "V2": 0.1, "V3": 0.25}, "mean_basin_volumes_Å3": {"V": 12.5, "Si": 18.4}}, "ground_state": {"method": "r²SCAN", "program": "our DFT code", "energy_above_hull_meV_per_atom": null, "magnetic_order": "antiferromagnetic", "kind_of_order_is_decided_in_this_method": false}, "notes_on_the_results": {"notes": ["The remaining notes are on the crystal's structure and ground state.", "The magnetic order is undecided, since the lowest states are too close to rank with confidence. DFT often gives a metal weak moments that the real one lacks, so this one's may not be real."]}, "run_times": {"this_property": ["Our DFT code, r²SCAN single point with Bader charges (8 atoms, 864 k-points, spin-polarised): 5.1 min on 4 vCPUs (Intel Xeon)."]}}